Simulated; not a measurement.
{"formula": "Y2Ir5AlB2", "space_group": "P4/mbm", "property": "Bader charges", "method": {"name": "r²SCAN, with Bader's analysis of the density", "program": "our DFT code", "known_error": "In our tests on over 100 crystals, our DFT code's and VASP's mean charges of an element differed by 0.01 e in the median, and by about 0.3 e at most, in perchlorates, where our DFT code's match a calculation with all the electrons."}, "notes": ["Sites are numbered by element in the order of the structure's list, and are given only where an element's atoms differ by 0.05 e or more.", "A Bader charge is not an oxidation state: in a salt it's usually smaller, and in an alloy it also counts how the atoms share the space.", "Our own script averages the atoms' charges, and gives any maximum of the density on a bond between two like atoms of a non-metal or metalloid to those atoms.", "Electrons between the atoms, as in an electride, count as an atom's unless the density has a maximum there.", "The values leave out spin–orbit coupling."], "structure": {"cell": {"a": 9.594, "c": 3.1}, "sites": [["Y", "4g", 0.1775, 0.6775, 0], ["Ir", "2c", 0, 0.5, 0.5], ["Ir", "8j", 0.0679, 0.2192, 0.5], ["Al", "2a", 0, 0, 0], ["B", "4g", 0.3782, 0.8782, 0]], "relaxed_in": "r²SCAN", "starting_structure": "a calculated one from the Alexandria database"}, "values": {"mean_charges_e": {"Y": 1.73, "Ir": -1.1, "Al": 2.04, "B": 0.01}, "charges_of_unlike_sites_e": {"Ir1": -0.68, "Ir2": -1.21}, "mean_basin_volumes_Å3": {"Y": 12.2, "Ir": 19.7, "Al": 5.6, "B": 6.9}}, "ground_state": {"method": "r²SCAN", "program": "our DFT code", "energy_above_hull_meV_per_atom": 12, "magnetic_order": "none"}, "run_times": {"this_property": ["Our DFT code, r²SCAN single point with Bader charges (20 atoms, 324 k-points): 14 s on 16 vCPUs (AMD EPYC)."]}}